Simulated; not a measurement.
{"material": "amorphous SiO₂/largely crystalline HfO₂ with an oxide layer of Ce", "family": "dipole layers between amorphous silica and largely crystalline hafnia", "design": {"dopant": "Ce", "codopant": null, "share": 50}, "added_cations_1e14_per_cm2": {"Ce": 7.26}, "method": "Learned potentials made this structure. NEP89 quenched the two films, and PET-MAD relaxed them, and then, with every mass set to 25 u, melted the middle of the stack at 5000 K, held it at 3200 K for 4.5 ps, cooled it to 1400 K in 9 ps and then to 100 K, and relaxed it. r²SCAN at 500 eV (PAW, Γ point, dipole correction) then relaxed it for up to 12 steps, towards 0.12 eV/Å. Atoms tagged 0 stayed where the potentials put them, and those tagged 2 moved as one body. The undoped stacks' and crystalline oxides' values were calculated beforehand in the DFT code, with the same PAW files. A threshold shift is the vacuum step of a blank, which is the same stack with a layer of HfO₂, less this stack's.", "check_against_measurements": "This method missed its check: for six elements, differences between mean shifts were 0.32 V off, where 0.25 was allowed and predicting no change gives 0.44. That supports a large change's direction, and not its size. The other quantities are unchecked. No measured shift was compared for Ce.", "limits": "There is no silicon channel, gate metal or fixed charge, and the layer was put at the interface by hand. The potentials have no explicit long-range electrostatics. PET-MAD's energies favour large dipoles more than r²SCAN's do, so it probably exaggerates differences between layers. The slab's free faces can set its gap. The melt's height is fixed by an assumed volume for each oxide, which the added thickness mostly repeats.", "note": "This is one small glass. Its step scatters from glass to glass by 0.6 to 1.2 V, depending on the layer, so only the mean of many is a prediction. A state's shares are as the DFT code divides it among the atoms, and another division would give other shares.", "zero_of_the_shifts": "The blank only adds HfO₂ to HfO₂, which should shift nothing, yet its vacuum step lies 0.26 ± 0.05 V from that of the stack with no layer, for an unknown cause. So the zero of these shifts is unsure by about that much, and those from the blank were mostly more negative than the measured ones.", "threshold_shift_of_all_cells_V": {"mean": -0.481, "standard_error": 0.057, "cells": 124, "mean_from_the_stack_with_no_layer": -0.22}, "r2SCAN": {"vacuum_step_hafnia_less_silica_eV": -1.792, "slab_gap_eV": 1.497, "highest_filled_state_shares": {"O": 0.92, "Si": 0.0, "Hf": 0.03, "Ce": 0.05}, "lowest_empty_state_shares": {"O": 0.04, "Si": 0.0, "Hf": 0.0, "Ce": 0.96}, "threshold_shift_V": 0.37, "largest_force_left_eV_per_angstrom": 0.097, "dopants": {"Ce": {"effective_coordination_number": 5.02, "oxygen_bond_angstrom": 2.226, "share_of_its_oxygens_on_Si": 0.38, "share_of_its_oxygens_on_Hf": 0.48}}, "Si_O_Si_bridges": 42, "oxygens_on_one_Si": 12, "O_O_bonds": 0}, "structure_from_the_learned_potentials": {"cell_angstrom": [10.5, 10.5, 30.0], "elements": "O O Si O O O O O O Si Si O Si Si Si O O O Si O O O Si O O O Si Si O O Si O O O Si O Si O O Si O O O O O Si O Si O Si Si O O Si Si Si O O O O O Si O O O O Si Si O O O O Hf Hf O Hf O O Hf O Hf O O Hf Hf O Hf O Hf O O O O O O Hf O O O O O Hf O Hf O O Hf Hf O O Hf O O O O O O O O O Hf O O O O Hf O O Hf Hf Hf O O Hf O Hf Hf O O O O O Hf O O O Ce O O O O O O O O Ce O Ce Ce Ce Ce O Ce O O O Ce O", "tags": "100001000111110101000100000111101001000111011101100111001001000100101010111212121111222121222211111122111121212122212122121122121111222222221122111111111111111111111111", "positions_angstrom": [[3.417, 2.726, 11.618], [2.27, 1.735, 8.615], [4.449, 5.534, 6.418], [8.019, 7.15, 5.425], [8.524, 3.012, 6.65], [9.34, 4.496, 11.338], [5.318, 6.712, 5.677], [0.569, 9.319, 8.865], [6.514, 10.289, 7.915], [2.966, 0.755, 9.76], [8.411, 4.6, 12.679], [5.631, 8.626, 9.792], [2.148, 3.714, 11.544], [2.632, 9.919, 12.193], [6.81, 8.898, 8.733], [3.232, 6.483, 17.185], [5.598, 1.404, 6.052], [8.313, 9.063, 9.376], [6.651, 0.181, 6.317], [6.735, 7.722, 7.623], [9.37, 0.597, 8.069], [5.966, 1.68, 12.588], [8.494, 4.187, 7.762], [1.124, 5.967, 8.541], [9.398, 8.479, 7.116], [2.342, 7.92, 7.394], [1.857, 1.486, 7.027], [9.817, 3.257, 10.39], [4.46, 0.949, 10.407], [6.21, 4.57, 15.244], [5.501, 5.25, 11.704], [7.057, 4.287, 8.462], [4.582, 4.716, 12.895], [2.818, 5.676, 6.324], [5.484, 4.293, 8.807], [10.499, 3.461, 18.106], [4.62, 2.615, 6.55], [8.17, 0.663, 5.88], [8.886, 5.684, 7.346], [4.395, 7.903, 10.569], [1.584, 9.447, 13.292], [3.514, 5.017, 15.25], [1.88, 10.378, 6.796], [3.69, 8.842, 11.663], [0.874, 3.039, 10.835], [1.829, 6.365, 10.025], [4.791, 5.529, 8.013], [10.056, 2.953, 16.611], [5.138, 6.767, 11.419], [1.972, 9.331, 8.029], [1.638, 6.504, 7.074], [9.022, 1.908, 10.783], [8.18, 3.142, 13.361], [3.555, 4.093, 13.937], [9.27, 1.555, 6.746], [6.573, 7.714, 6.003], [0.85, 7.061, 11.1], [0.367, 1.914, 6.468], [4.869, 4.063, 5.818], [5.277, 4.346, 10.379], [4.868, 2.918, 8.152], [9.285, 6.987, 6.464], [3.149, 9.836, 9.021], [3.184, 7.235, 9.728], [9.59, 3.572, 8.79], [6.321, 9.27, 5.53], [4.519, 1.53, 11.953], [9.541, 9.507, 8.372], [1.965, 0.328, 10.992], [3.066, 2.214, 6.23], [2.47, 5.026, 10.697], [0.346, 6.641, 6.072], [4.634, 4.421, 20.549], [8.453, 4.45, 20.464], [10.036, 0.557, 20.883], [3.078, 0.792, 23.038], [6.578, 0.475, 20.776], [8.328, 9.884, 22.559], [4.834, 9.648, 20.4], [6.577, 7.478, 24.572], [9.93, 1.763, 19.18], [5.988, 3.114, 17.32], [5.192, 2.714, 19.84], [6.502, 1.621, 18.683], [10.078, 6.039, 23.049], [3.074, 4.665, 24.523], [8.331, 3.375, 24.145], [8.097, 8.336, 18.612], [4.829, 8.626, 24.143], [4.818, 5.564, 18.947], [1.329, 7.156, 22.757], [4.826, 1.91, 22.752], [4.828, 7.158, 22.754], [3.076, 9.916, 24.506], [6.603, 8.38, 20.699], [8.229, 9.613, 20.423], [3.148, 0.567, 20.898], [6.349, 6.342, 17.123], [0.167, 1.489, 13.4], [10.062, 8.611, 20.521], [10.076, 7.478, 24.572], [3.078, 6.039, 23.049], [1.082, 6.786, 14.567], [1.246, 4.527, 20.467], [8.4, 8.176, 15.563], [10.036, 6.313, 16.87], [6.577, 6.042, 23.046], [3.276, 1.904, 19.074], [10.082, 2.225, 24.566], [7.015, 5.197, 12.147], [8.328, 8.629, 24.144], [6.55, 5.476, 20.862], [8.333, 4.634, 22.566], [1.332, 1.909, 22.747], [1.323, 9.881, 22.559], [10.213, 3.245, 20.634], [6.58, 9.921, 24.515], [8.371, 0.39, 18.808], [4.833, 9.882, 22.56], [10.083, 4.668, 24.523], [1.392, 9.8, 20.377], [3.078, 2.222, 24.572], [6.679, 0.735, 16.808], [3.056, 8.581, 20.669], [4.823, 4.632, 22.566], [4.827, 3.375, 24.147], [10.071, 5.79, 20.907], [6.578, 4.668, 24.517], [3.072, 7.138, 19.138], [6.53, 6.951, 19.132], [4.815, 4.792, 16.933], [3.047, 5.842, 20.898], [8.326, 7.158, 22.755], [10.08, 0.79, 23.039], [6.578, 2.228, 24.568], [1.328, 8.625, 24.143], [6.578, 0.792, 23.04], [3.08, 7.476, 24.575], [10.077, 9.919, 24.514], [8.329, 1.909, 22.752], [8.972, 5.736, 13.715], [2.818, 3.297, 20.487], [1.331, 3.374, 24.145], [1.328, 4.63, 22.564], [9.919, 1.33, 16.889], [8.654, 3.61, 16.115], [8.328, 9.973, 16.51], [4.708, 0.453, 18.772], [8.009, 2.813, 19.436], [3.379, 3.395, 17.721], [9.24, 9.319, 12.633], [1.457, 8.438, 18.747], [2.043, 4.02, 13.186], [1.394, 0.94, 19.027], [4.849, 8.163, 18.916], [8.508, 0.874, 12.549], [3.823, 2.602, 14.5], [1.54, 5.58, 16.272], [1.741, 1.583, 14.409], [10.072, 7.145, 18.919], [0.014, 7.731, 13.06], [1.407, 5.762, 18.886], [8.059, 5.928, 15.84], [8.006, 0.716, 14.62], [0.819, 3.322, 15.642], [8.268, 5.719, 18.954], [6.705, 2.514, 15.153], [3.582, 0.543, 12.95]]}, "structure_after_r2SCAN": {"cell_angstrom": [10.5, 10.5, 30.0], "elements": "O O Si O O O O O O Si Si O Si Si Si O O O Si O O O Si O O O Si Si O O Si O O O Si O Si O O Si O O O O O Si O Si O Si Si O O Si Si Si O O O O O Si O O O O Si Si O O O O Hf Hf O Hf O O Hf O Hf O O Hf Hf O Hf O Hf O O O O O O Hf O O O O O Hf O Hf O O Hf Hf O O Hf O O O O O O O O O Hf O O O O Hf O O Hf Hf Hf O O Hf O Hf Hf O O O O O Hf O O O Ce O O O O O O O O Ce O Ce Ce Ce Ce O Ce O O O Ce O", "tags": "100001000111110101000100000111101001000111011101100111001001000100101010111212121111222121222211111122111121212122212122121122121111222222221122111111111111111111111111", "positions_angstrom": [[3.27, 2.788, 11.618], [2.27, 1.735, 8.615], [4.449, 5.534, 6.418], [8.019, 7.15, 5.425], [8.524, 3.012, 6.65], [9.279, 4.6, 11.317], [5.318, 6.712, 5.677], [0.569, 9.319, 8.865], [6.514, 10.289, 7.915], [2.946, 0.76, 9.75], [8.32, 4.778, 12.633], [5.626, 8.65, 9.809], [2.035, 3.798, 11.491], [2.573, 10.001, 12.207], [6.81, 8.898, 8.733], [2.837, 6.937, 17.047], [5.598, 1.404, 6.052], [8.314, 9.054, 9.375], [6.651, 0.181, 6.317], [6.735, 7.722, 7.623], [9.37, 0.597, 8.069], [5.812, 1.9, 12.629], [8.494, 4.187, 7.762], [1.124, 5.967, 8.541], [9.398, 8.479, 7.116], [2.342, 7.92, 7.394], [1.857, 1.486, 7.027], [9.719, 3.318, 10.402], [4.41, 1.022, 10.436], [5.958, 5.03, 15.157], [5.395, 5.31, 11.677], [7.057, 4.287, 8.462], [4.498, 4.74, 12.881], [2.818, 5.676, 6.324], [5.484, 4.293, 8.807], [10.197, 3.908, 17.832], [4.62, 2.615, 6.55], [8.17, 0.663, 5.88], [8.886, 5.684, 7.346], [4.339, 7.992, 10.573], [1.47, 9.544, 13.252], [3.232, 5.355, 15.137], [1.88, 10.378, 6.796], [3.67, 8.956, 11.681], [0.772, 3.073, 10.839], [1.784, 6.435, 10.006], [4.791, 5.529, 8.013], [9.722, 3.25, 16.407], [4.988, 6.821, 11.448], [1.972, 9.331, 8.029], [1.638, 6.504, 7.074], [8.861, 2.013, 10.792], [8.052, 3.336, 13.327], [3.357, 4.33, 13.918], [9.27, 1.555, 6.746], [6.573, 7.714, 6.003], [0.781, 7.133, 11.05], [0.367, 1.914, 6.468], [4.869, 4.063, 5.818], [5.212, 4.369, 10.373], [4.868, 2.918, 8.152], [9.285, 6.987, 6.464], [3.149, 9.836, 9.021], [3.124, 7.326, 9.737], [9.59, 3.572, 8.79], [6.321, 9.27, 5.53], [4.398, 1.646, 11.958], [9.541, 9.507, 8.372], [1.925, 0.375, 10.973], [3.066, 2.214, 6.23], [2.418, 5.089, 10.661], [0.346, 6.641, 6.072], [4.206, 5.003, 20.437], [8.032, 5.045, 20.344], [9.612, 1.159, 20.769], [2.643, 1.387, 22.922], [6.137, 1.058, 20.674], [7.893, 10.479, 22.443], [4.398, 10.228, 20.283], [6.142, 8.074, 24.456], [9.498, 2.322, 19.057], [5.61, 3.665, 17.236], [4.756, 3.289, 19.742], [6.079, 2.192, 18.598], [9.642, 6.635, 22.933], [2.639, 5.26, 24.406], [7.896, 3.97, 24.029], [7.667, 8.9, 18.498], [4.394, 9.222, 24.027], [4.416, 6.131, 18.837], [0.894, 7.751, 22.64], [4.391, 2.505, 22.636], [4.393, 7.753, 22.638], [2.641, 10.511, 24.39], [6.166, 8.953, 20.578], [7.8, 10.176, 20.324], [2.721, 1.149, 20.786], [5.959, 6.868, 17.003], [-0.051, 1.542, 13.372], [9.646, 9.208, 20.357], [9.641, 8.073, 24.456], [2.643, 6.634, 22.933], [0.819, 6.947, 14.583], [0.839, 5.134, 20.383], [7.966, 8.54, 15.562], [9.692, 6.707, 16.776], [6.142, 6.637, 22.93], [2.838, 2.489, 18.98], [9.647, 2.82, 24.449], [6.924, 5.333, 12.063], [7.893, 9.224, 24.028], [6.13, 6.069, 20.745], [7.898, 5.229, 22.45], [0.897, 2.504, 22.631], [0.888, 10.476, 22.442], [9.808, 3.862, 20.424], [6.145, 10.516, 24.399], [7.913, 0.952, 18.735], [4.398, 10.477, 22.444], [9.648, 5.263, 24.407], [0.969, 10.361, 20.248], [2.643, 2.817, 24.456], [6.256, 1.273, 16.721], [2.634, 9.152, 20.533], [4.388, 5.227, 22.45], [4.392, 3.97, 24.031], [9.643, 6.394, 20.78], [6.143, 5.263, 24.401], [2.664, 7.701, 18.978], [6.101, 7.509, 19.009], [4.501, 5.334, 16.816], [2.634, 6.439, 20.777], [7.891, 7.754, 22.639], [9.645, 1.385, 22.923], [6.143, 2.823, 24.452], [0.893, 9.22, 24.027], [6.143, 1.388, 22.924], [2.645, 8.071, 24.459], [9.642, 10.514, 24.398], [7.894, 2.504, 22.636], [8.819, 5.975, 13.63], [2.388, 3.886, 20.382], [0.896, 3.969, 24.029], [0.893, 5.225, 22.448], [9.464, 1.695, 16.841], [8.344, 3.977, 15.939], [7.853, 10.4, 16.49], [4.267, 1.037, 18.658], [7.602, 3.401, 19.317], [2.927, 3.998, 17.621], [9.052, 9.498, 12.652], [1.056, 8.996, 18.601], [1.888, 4.168, 13.114], [0.979, 1.487, 18.91], [4.43, 8.74, 18.776], [8.281, 1.014, 12.56], [3.617, 2.854, 14.549], [1.205, 5.77, 16.318], [1.572, 1.811, 14.27], [9.664, 7.704, 18.743], [-0.115, 7.867, 12.958], [0.998, 6.311, 18.766], [7.739, 6.35, 15.747], [7.68, 1.015, 14.63], [0.522, 3.447, 15.436], [7.854, 6.285, 18.818], [6.422, 2.926, 15.034], [3.486, 0.658, 12.975]]}, "run_times": ["melt and quench of 2 cells with the learned potential PET-MAD, 64 runs (168 atoms): 2,114 to 5,692 s each on 4 vCPUs (AMD EPYC, Intel Xeon).", "r²SCAN relaxation, 128 runs (168 atoms): 595 to 18,327 s each on 16 vCPUs (AMD EPYC, Intel Xeon).", "HSE06 single point, 4 runs (168 atoms): 548 to 1,435 s each on 16 vCPUs (AMD EPYC, Intel Xeon)."]}